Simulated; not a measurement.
{"formula": "BiInS2", "space_group": "C2/m", "property": "electric field gradients and quadrupole couplings", "method": {"name": "r²SCAN+rVV10", "program": "dft", "known_error": "In our tests on 74 crystals, 83 quadrupole couplings of various elements lay typically 10% from the measured ones, and within 25% four times in five, though small ones can be far off."}, "notes": ["The gradients are for atoms at rest. Vzz is the tensor's principal value of largest size. A coupling is the size of eQVzz/h, for the isotope's tabulated quadrupole moment Q (Stone, IAEA, INDC(NDS)-0833, 2021, and for Bi arXiv:2503.19488). A site's number counts its element's sites in the structure's order. The gradients are calculated with harder PAW data than usual, which can change the gradients at elements other than Bi by about a tenth.", "Spin–orbit coupling is left out, which can move the gradients at and beside Bi and In. In our tests it moved some heavy elements' by next to nothing, and Bi's in Bi₂Se₃ by over half."], "structure": {"cell": {"a": 16.724, "b": 3.985, "c": 6.391, "beta": 91.28}, "sites": [["Bi", "4i", 0.2466, 0, 0.6824], ["In", "2a", 0, 0, 0], ["In", "2d", 0, 0.5, 0.5], ["S", "4i", 0.0852, 0, 0.6634], ["S", "4i", 0.4156, 0, 0.8277]], "relaxed_in": "r²SCAN+rVV10", "starting_structure": "a calculated one from the Alexandria database"}, "values": {"sites": {"Bi": {"Vzz_1e21_V_per_m2": 91.7, "asymmetry": 0.19, "Vzz_axis": "towards a neighbouring S", "isotope": "209Bi", "quadrupole_coupling_size_MHz": 936, "highest_NQR_line_MHz": 155}, "In1": {"Vzz_1e21_V_per_m2": 3.34, "asymmetry": 0.51, "isotope": "115In", "quadrupole_coupling_size_MHz": 62.3, "highest_NQR_line_MHz": 10.2}, "In2": {"Vzz_1e21_V_per_m2": -8.95, "asymmetry": 0.54, "isotope": "115In", "quadrupole_coupling_size_MHz": 167, "highest_NQR_line_MHz": 27.2}, "S1": {"Vzz_1e21_V_per_m2": 5.25, "asymmetry": 0.08, "isotope": "33S", "quadrupole_coupling_size_MHz": 8.8, "highest_NQR_line_MHz": 4.41}, "S2": {"Vzz_1e21_V_per_m2": -0.34, "asymmetry": 0.76, "isotope": "33S", "quadrupole_coupling_size_MHz": 0.571, "highest_NQR_line_MHz": 0.312}}}, "ground_state": {"method": "r²SCAN+rVV10", "program": "dft", "energy_above_hull_meV_per_atom": 32, "magnetic_order": "none"}, "notes_on_the_results": {"notes": ["By Löwdin's projections, Bi's p orbital along the axis of Vzz holds 0.68 electrons, and the two across it 1.04 each on average. These counts move charge from anions to cations, so they compare only between sites with like neighbours, and to about 0.03 electron. They can explain a change of tens of percent in a gradient, but no smaller one.", "At In1, In2, S1 and S2, a coarser mesh of k-points may change the gradient by up to a quarter, or by 0.04 × 10²¹ V/m² where it is small.", "The remaining notes are on the crystal's structure and ground state.", "Spin–orbit coupling takes the ground state's density of states at the Fermi level from 0.03 to 0.06 per eV per atom."]}, "run_times": {"this_property": ["r²SCAN+rVV10 single point with electric field gradients, 2 runs (8 atoms, 800 eV cutoff): 37 s (960 k-points) and 97 s (2,000 k-points) on 16 vCPUs (AMD EPYC).", "r²SCAN+rVV10 single point (8 atoms, 450 k-points): 13 s on 16 vCPUs (AMD EPYC).", "Together these used 39 vCPU-minutes."]}}